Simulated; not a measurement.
{"formula": "RbAs2Cl8", "space_group": "C2/m", "property": "magnetic ground state among collinear orders", "method": {"name": "r²SCAN+rVV10", "program": "dft", "known_error": "On insulators without a U in our tests, it told rightly whether a magnet has a net moment or is an antiferromagnet in 124 of 135, missed measured ordered moments by 0.4 μB on average, and gave an order to 9 of 22 that really have none. Its competing phases and elements may have used any of our builds. Put on one zero, their energies agreed within 0.13 meV per atom in nine of ten, but about one magnetic run in fifty ended in another state."}, "notes": ["The moments are spins alone, and a site's is that within a sphere whose radius is about 0.4 of its atom's shortest bond.", "A label such as Cl1 counts that element's sites, in the structure's order."], "caution": "Some of these results are doubtful; see the notes after them.", "structure": {"cell": {"a": 12.417, "b": 6.564, "c": 8.222, "beta": 100.71}, "sites": [["Rb", "2a", 0, 0, 0], ["As", "4i", 0.2437, 0, 0.6584], ["Cl", "4i", 0.1198, 0, 0.4089], ["Cl", "4i", 0.4205, 0, 0.8624], ["Cl", "8j", 0.1676, 0.2489, 0.7727]], "relaxed_in": "r²SCAN+rVV10", "starting_structure": "a calculated one from the Alexandria database"}, "values": {"magnetic_order": "antiferromagnetic", "kind_of_order_is_decided_in_this_method": false, "net_moment_μB_per_formula_unit": 0.0, "site_moments_μB": {"As": [0.05, -0.05], "Cl1": [0.1, -0.1], "Cl2": [0.23, -0.23]}, "list_of_orders": [{"order": "the ground state's order (spins opposed in all of the Cl2–Cl2 pairs at 6.11 Å and none at 6.62 Å)", "energy_meV_per_magnetic_atom": -0.6}, {"order": "spins opposed in half of the Cl2–Cl2 pairs at 6.11 Å and all at 6.62 Å", "energy_meV_per_magnetic_atom": -0.5}, {"order": "spins opposed in half of the Cl2–Cl2 pairs at 6.11 Å and none at 6.62 Å", "energy_meV_per_magnetic_atom": -0.4}, {"order": "spins opposed in none of the Cl2–Cl2 pairs at 6.11 Å and all at 6.62 Å", "energy_meV_per_magnetic_atom": -0.4}, {"order": "parallel spins", "energy_meV_per_magnetic_atom": 0}]}, "ground_state": {"method": "r²SCAN+rVV10", "program": "dft", "energy_above_hull_meV_per_atom": 104}, "notes_on_the_results": {"notes": ["By their coarse meshes of k-points, the list's energies can be several meV off.", "The magnetic order is undecided, since the lowest states are too close to rank with confidence. One of them has a net moment of 1.0 μB per formula unit, and the values are for another. Spins are parallel out to 2.71 Å, and opposed in all of the Cl2–Cl2 pairs at 6.11 Å and in none at 6.56 Å. The spins form alternating (010) layers, 3.3 Å apart.", "This is the lowest state found from 18 collinear starts. The list's distances and energies, per magnetic atom, are from rougher runs with fewer k-points, on the structure relaxed from parallel spins. With the full k-points, and relaxed only where that promised a gain, this state lies 0.5 meV per magnetic atom below parallel spins. Relaxing this order promised next to no gain, so its structure is the one to which the parallel start relaxed. The gap depends on the order: in r²SCAN+rVV10 and on the same k-points, another state, with a net moment of 1.0 μB per formula unit, has a gap that is 0.09 eV narrower. The list leaves out further states, from +0.2 up. The atoms that count as magnetic here are 1/4 of the Cl.", "Where a spin is spread over several atoms, as here, the gap in r²SCAN+rVV10 was typically about half of HSE06's in our tests."]}}